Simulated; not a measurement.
{"series": "A film of polar (Pca2₁) ZrO₂ (001), 8 cation planes thick, at the polar bulk's lattice, between two like electrodes, with 1/2 N added for each outermost cation at the top face", "what_changes": "both electrodes", "about": "These values are gathered from the members' own records, and the series may have further members that aren't given here. A pair of members is compared in the methods that have both. The methods disagree on it if two put it in opposite orders, each by more than any stated margin, and it's otherwise too close to tell if one is within that margin. Signs are counted likewise. A percentage is null where the mean size is within the margin. Agreement between methods doesn't show that they're right.", "quantities": [{"quantity": "the electron barrier at the top electrode, with the polarisation pointing towards it, with HSE06's band edges, in eV", "methods_and_checks": ["Each is a shorted, periodic stack at 0 K, relaxed in r²SCAN+rVV10 in VASP from one domain, with interfaces that the learned potential PET-MAD proposed. The other methods are single points on that structure. The electrodes are strained onto the film, by amounts and in cells that can differ between members. An alloy is one ordered arrangement. A stack with an electrode of pure Fe, Co or Ni has collinear spin, and any other has no spin, even if it's magnetic. A barrier is the distance from the Fermi level to the film's band edge, extrapolated to its outermost cations along the straight line of the electrostatic potential at its middle's atoms, whose slope is the field. In a polar (001) fluorite that line is fitted with a tail from each face, which falls to 31% a plane, so its field is the one that the middle would have without the faces' distortions. The values with HSE06's edges are r²SCAN+rVV10's, moved by HSE06's shift of the edge in the film's bulk, so for one bulk their changes are r²SCAN+rVV10's own. These ideal interfaces miss our marks against measured ones, which are rough, oxidised and full of defects. Our 52 barriers with HSE06's edges are a mean of 0.6 eV (28%) off, counting three that we couldn't calculate as wholly wrong, and their changes between electrodes 0.47 eV (94%), with 71% of signs right. In GaN the Fermi level always came out too near the valence band, by up to 1.2 eV. In our own tests, HSE06 in the whole stack differed from its edges alone by a mean of 0.15 eV, and by up to 0.7 (25%). An electrode twice as thick moved two stacks' barriers by up to 0.07 eV (3%), and Quantum ESPRESSO matched VASP's PBEsol barriers to a mean of 0.01 eV (under 1%). Faces of nearly the same energy can have very different barriers, and the search can miss a lower one. Between HfO₂, Hf₀.₅Zr₀.₅O₂ and ZrO₂ on one electrode, beyond the usual shift between those films, 30% of the barriers differed by over 0.25 eV (14% of their mean), and the worst by 2.5 eV, which can reverse the change on switching. So such a difference may come from the face that was found, and not from the film or electrode."], "members": [{"member": "Mo(110)", "note": "Its cell has 80 Å², with an electrode strained by up to 3%. The film is reconstructed at the face that the polarisation points towards, which can move a barrier by several tenths of an eV.", "HSE06's edges on r²SCAN+rVV10's line-up": 1.24}, {"member": "Ti-ended TiN(111)", "note": "Its cell has 80 Å², with an electrode strained by up to 2%. The film is reconstructed at the face that the polarisation points towards, which can move a barrier by several tenths of an eV. It has doubts on spin, carriers that may spill into the film in r²SCAN+rVV10 and a barrier that electrons in the film probably pin.", "HSE06's edges on r²SCAN+rVV10's line-up": 0.92}, {"member": "W(110)", "note": "Its cell has 80 Å², with an electrode strained by up to 3%. The film is reconstructed at the face that the polarisation points towards, which can move a barrier by several tenths of an eV. It has doubts on the k-mesh.", "HSE06's edges on r²SCAN+rVV10's line-up": 1.87}]}, {"quantity": "the electron barrier at the top electrode, with the polarisation pointing towards it, in eV", "methods_and_checks": ["Each is a shorted, periodic stack at 0 K, relaxed in r²SCAN+rVV10 in VASP from one domain, with interfaces that the learned potential PET-MAD proposed. The other methods are single points on that structure. The electrodes are strained onto the film, by amounts and in cells that can differ between members. An alloy is one ordered arrangement. A stack with an electrode of pure Fe, Co or Ni has collinear spin, and any other has no spin, even if it's magnetic. A barrier is the distance from the Fermi level to the film's band edge, extrapolated to its outermost cations along the straight line of the electrostatic potential at its middle's atoms, whose slope is the field. In a polar (001) fluorite that line is fitted with a tail from each face, which falls to 31% a plane, so its field is the one that the middle would have without the faces' distortions. These ideal interfaces miss our marks against measured ones, which are rough, oxidised and full of defects. Our 52 barriers with HSE06's edges are a mean of 0.6 eV (28%) off, counting three that we couldn't calculate as wholly wrong, and their changes between electrodes 0.47 eV (94%), with 71% of signs right. In GaN the Fermi level always came out too near the valence band, by up to 1.2 eV. In our own tests, HSE06 in the whole stack differed from its edges alone by a mean of 0.15 eV, and by up to 0.7 (25%). An electrode twice as thick moved two stacks' barriers by up to 0.07 eV (3%), and Quantum ESPRESSO matched VASP's PBEsol barriers to a mean of 0.01 eV (under 1%). Faces of nearly the same energy can have very different barriers, and the search can miss a lower one. Between HfO₂, Hf₀.₅Zr₀.₅O₂ and ZrO₂ on one electrode, beyond the usual shift between those films, 30% of the barriers differed by over 0.25 eV (14% of their mean), and the worst by 2.5 eV, which can reverse the change on switching. So such a difference may come from the face that was found, and not from the film or electrode."], "members": [{"member": "Mo(110)", "note": "Its cell has 80 Å², with an electrode strained by up to 3%. The film is reconstructed at the face that the polarisation points towards, which can move a barrier by several tenths of an eV.", "r²SCAN+rVV10": 0.83, "PBEsol": 0.7, "LDA": 0.66, "RPBE": 0.73, "TASK": 1.04}, {"member": "Ti-ended TiN(111)", "note": "Its cell has 80 Å², with an electrode strained by up to 2%. The film is reconstructed at the face that the polarisation points towards, which can move a barrier by several tenths of an eV. It has doubts on spin, carriers that may spill into the film in r²SCAN+rVV10 and a barrier that electrons in the film probably pin.", "r²SCAN+rVV10": 0.51, "PBEsol": 0.42, "LDA": 0.4, "RPBE": 0.44, "TASK": 0.66}, {"member": "W(110)", "note": "Its cell has 80 Å², with an electrode strained by up to 3%. The film is reconstructed at the face that the polarisation points towards, which can move a barrier by several tenths of an eV. It has doubts on the k-mesh.", "r²SCAN+rVV10": 1.46, "PBEsol": 1.23, "LDA": 1.19, "RPBE": 1.29, "TASK": 1.76}], "agreement": {"margin": 0.05, "all methods": {"on_each_member's_sign": {"agree": 3, "disagree": 0}, "on_each_pair's_order": {"agree": 3, "disagree": 0}}, "PBEsol against r²SCAN+rVV10": {"on_each_member's_sign": {"agree": 3, "disagree": 0}, "on_each_pair's_order": {"agree": 3, "disagree": 0}, "mean_difference": -0.15, "mean_absolute_difference_as_percent_of_the_mean_size": 16.1, "mean_absolute_difference_in_changes_between_members_as_percent_of_their_mean_size": 14.7}, "LDA against r²SCAN+rVV10": {"on_each_member's_sign": {"agree": 3, "disagree": 0}, "on_each_pair's_order": {"agree": 3, "disagree": 0}, "mean_difference": -0.183, "mean_absolute_difference_as_percent_of_the_mean_size": 19.6, "mean_absolute_difference_in_changes_between_members_as_percent_of_their_mean_size": 16.8}, "RPBE against r²SCAN+rVV10": {"on_each_member's_sign": {"agree": 3, "disagree": 0}, "on_each_pair's_order": {"agree": 3, "disagree": 0}, "mean_difference": -0.113, "mean_absolute_difference_as_percent_of_the_mean_size": 12.1, "mean_absolute_difference_in_changes_between_members_as_percent_of_their_mean_size": 10.5}, "TASK against r²SCAN+rVV10": {"on_each_member's_sign": {"agree": 3, "disagree": 0}, "on_each_pair's_order": {"agree": 3, "disagree": 0}, "mean_absolute_difference_as_percent_of_the_mean_size": 23.6, "mean_absolute_difference_in_changes_between_members_as_percent_of_their_mean_size": 15.8}}}, {"quantity": "the electron barrier at the top electrode, with the polarisation pointing away from it, with HSE06's band edges, in eV", "methods_and_checks": ["Each is a shorted, periodic stack at 0 K, relaxed in r²SCAN+rVV10 in VASP from one domain, with interfaces that the learned potential PET-MAD proposed. The other methods are single points on that structure. The electrodes are strained onto the film, by amounts and in cells that can differ between members. An alloy is one ordered arrangement. A stack with an electrode of pure Fe, Co or Ni has collinear spin, and any other has no spin, even if it's magnetic. A barrier is the distance from the Fermi level to the film's band edge, extrapolated to its outermost cations along the straight line of the electrostatic potential at its middle's atoms, whose slope is the field. In a polar (001) fluorite that line is fitted with a tail from each face, which falls to 31% a plane, so its field is the one that the middle would have without the faces' distortions. The values with HSE06's edges are r²SCAN+rVV10's, moved by HSE06's shift of the edge in the film's bulk, so for one bulk their changes are r²SCAN+rVV10's own. These ideal interfaces miss our marks against measured ones, which are rough, oxidised and full of defects. Our 52 barriers with HSE06's edges are a mean of 0.6 eV (28%) off, counting three that we couldn't calculate as wholly wrong, and their changes between electrodes 0.47 eV (94%), with 71% of signs right. In GaN the Fermi level always came out too near the valence band, by up to 1.2 eV. In our own tests, HSE06 in the whole stack differed from its edges alone by a mean of 0.15 eV, and by up to 0.7 (25%). An electrode twice as thick moved two stacks' barriers by up to 0.07 eV (3%), and Quantum ESPRESSO matched VASP's PBEsol barriers to a mean of 0.01 eV (under 1%). Faces of nearly the same energy can have very different barriers, and the search can miss a lower one. Between HfO₂, Hf₀.₅Zr₀.₅O₂ and ZrO₂ on one electrode, beyond the usual shift between those films, 30% of the barriers differed by over 0.25 eV (14% of their mean), and the worst by 2.5 eV, which can reverse the change on switching. So such a difference may come from the face that was found, and not from the film or electrode."], "members": [{"member": "Mo(110)", "note": "Its cell has 80 Å², with an electrode strained by up to 3%. The film is reconstructed at the face that the polarisation points towards, which can move a barrier by several tenths of an eV.", "HSE06's edges on r²SCAN+rVV10's line-up": 1.92}, {"member": "Ti-ended TiN(111)", "note": "Its cell has 80 Å², with an electrode strained by up to 2%. The film is reconstructed at the face that the polarisation points towards, which can move a barrier by several tenths of an eV. It has doubts on spin, carriers that may spill into the film in r²SCAN+rVV10 and a barrier that electrons in the film probably pin.", "HSE06's edges on r²SCAN+rVV10's line-up": 1.34}, {"member": "W(110)", "note": "Its cell has 80 Å², with an electrode strained by up to 3%. The film is reconstructed at the face that the polarisation points towards, which can move a barrier by several tenths of an eV. It has doubts on the k-mesh.", "HSE06's edges on r²SCAN+rVV10's line-up": 1.9}]}, {"quantity": "the electron barrier at the top electrode, with the polarisation pointing away from it, in eV", "methods_and_checks": ["Each is a shorted, periodic stack at 0 K, relaxed in r²SCAN+rVV10 in VASP from one domain, with interfaces that the learned potential PET-MAD proposed. The other methods are single points on that structure. The electrodes are strained onto the film, by amounts and in cells that can differ between members. An alloy is one ordered arrangement. A stack with an electrode of pure Fe, Co or Ni has collinear spin, and any other has no spin, even if it's magnetic. A barrier is the distance from the Fermi level to the film's band edge, extrapolated to its outermost cations along the straight line of the electrostatic potential at its middle's atoms, whose slope is the field. In a polar (001) fluorite that line is fitted with a tail from each face, which falls to 31% a plane, so its field is the one that the middle would have without the faces' distortions. These ideal interfaces miss our marks against measured ones, which are rough, oxidised and full of defects. Our 52 barriers with HSE06's edges are a mean of 0.6 eV (28%) off, counting three that we couldn't calculate as wholly wrong, and their changes between electrodes 0.47 eV (94%), with 71% of signs right. In GaN the Fermi level always came out too near the valence band, by up to 1.2 eV. In our own tests, HSE06 in the whole stack differed from its edges alone by a mean of 0.15 eV, and by up to 0.7 (25%). An electrode twice as thick moved two stacks' barriers by up to 0.07 eV (3%), and Quantum ESPRESSO matched VASP's PBEsol barriers to a mean of 0.01 eV (under 1%). Faces of nearly the same energy can have very different barriers, and the search can miss a lower one. Between HfO₂, Hf₀.₅Zr₀.₅O₂ and ZrO₂ on one electrode, beyond the usual shift between those films, 30% of the barriers differed by over 0.25 eV (14% of their mean), and the worst by 2.5 eV, which can reverse the change on switching. So such a difference may come from the face that was found, and not from the film or electrode."], "members": [{"member": "Mo(110)", "note": "Its cell has 80 Å², with an electrode strained by up to 3%. The film is reconstructed at the face that the polarisation points towards, which can move a barrier by several tenths of an eV.", "r²SCAN+rVV10": 1.52, "PBEsol": 1.27, "LDA": 1.24, "RPBE": 1.32, "TASK": 1.82}, {"member": "Ti-ended TiN(111)", "note": "Its cell has 80 Å², with an electrode strained by up to 2%. The film is reconstructed at the face that the polarisation points towards, which can move a barrier by several tenths of an eV. It has doubts on spin, carriers that may spill into the film in r²SCAN+rVV10 and a barrier that electrons in the film probably pin.", "r²SCAN+rVV10": 0.93, "PBEsol": 0.8, "RPBE": 0.82, "TASK": 1.12}, {"member": "W(110)", "note": "Its cell has 80 Å², with an electrode strained by up to 3%. The film is reconstructed at the face that the polarisation points towards, which can move a barrier by several tenths of an eV. It has doubts on the k-mesh.", "r²SCAN+rVV10": 1.49, "PBEsol": 1.23, "LDA": 1.19, "RPBE": 1.28, "TASK": 1.82}]}, {"quantity": "the upward polarisation in the film's middle, as a share of the bulk's at the same strain, after relaxing from the upward state", "methods_and_checks": ["Each is a shorted, periodic stack at 0 K, relaxed in r²SCAN+rVV10 in VASP from one domain, with interfaces that the learned potential PET-MAD proposed. The other methods are single points on that structure. The electrodes are strained onto the film, by amounts and in cells that can differ between members. An alloy is one ordered arrangement. A stack with an electrode of pure Fe, Co or Ni has collinear spin, and any other has no spin, even if it's magnetic. The barriers' changes on switching also miss our mark. Eight are a mean of 0.7 eV (130%) from measured ones, which is worse than guessing no change. SrRuO₃'s screening length on BaTiO₃ is 2.1 and 3.4 times two measured ones. An electrode twice as thick moved two stacks' changes by 0.05 eV (14 and 10%). Faces of nearly the same energy can have very different barriers, and the search can miss a lower one. Between HfO₂, Hf₀.₅Zr₀.₅O₂ and ZrO₂ on one electrode, beyond the usual shift between those films, 30% of the barriers differed by over 0.25 eV (14% of their mean), and the worst by 2.5 eV, which can reverse the change on switching. So such a difference may come from the face that was found, and not from the film or electrode."], "members": [{"member": "Mo(110)", "note": "Its cell has 80 Å², with an electrode strained by up to 3%. The film is reconstructed at the face that the polarisation points towards, which can move a barrier by several tenths of an eV.", "r²SCAN+rVV10": 0.88}, {"member": "Ti-ended TiN(111)", "note": "Its cell has 80 Å², with an electrode strained by up to 2%. The film is reconstructed at the face that the polarisation points towards, which can move a barrier by several tenths of an eV. It has doubts on spin, carriers that may spill into the film in r²SCAN+rVV10 and a barrier that electrons in the film probably pin.", "r²SCAN+rVV10": 0.9}, {"member": "W(110)", "note": "Its cell has 80 Å², with an electrode strained by up to 3%. The film is reconstructed at the face that the polarisation points towards, which can move a barrier by several tenths of an eV. It has doubts on the k-mesh.", "r²SCAN+rVV10": 0.97}]}, {"quantity": "the downward polarisation in the film's middle, as a share of the bulk's at the same strain, after relaxing from the downward state", "methods_and_checks": ["Each is a shorted, periodic stack at 0 K, relaxed in r²SCAN+rVV10 in VASP from one domain, with interfaces that the learned potential PET-MAD proposed. The other methods are single points on that structure. The electrodes are strained onto the film, by amounts and in cells that can differ between members. An alloy is one ordered arrangement. A stack with an electrode of pure Fe, Co or Ni has collinear spin, and any other has no spin, even if it's magnetic. The barriers' changes on switching also miss our mark. Eight are a mean of 0.7 eV (130%) from measured ones, which is worse than guessing no change. SrRuO₃'s screening length on BaTiO₃ is 2.1 and 3.4 times two measured ones. An electrode twice as thick moved two stacks' changes by 0.05 eV (14 and 10%). Faces of nearly the same energy can have very different barriers, and the search can miss a lower one. Between HfO₂, Hf₀.₅Zr₀.₅O₂ and ZrO₂ on one electrode, beyond the usual shift between those films, 30% of the barriers differed by over 0.25 eV (14% of their mean), and the worst by 2.5 eV, which can reverse the change on switching. So such a difference may come from the face that was found, and not from the film or electrode."], "members": [{"member": "Mo(110)", "note": "Its cell has 80 Å², with an electrode strained by up to 3%. The film is reconstructed at the face that the polarisation points towards, which can move a barrier by several tenths of an eV.", "r²SCAN+rVV10": 0.96}, {"member": "Ti-ended TiN(111)", "note": "Its cell has 80 Å², with an electrode strained by up to 2%. The film is reconstructed at the face that the polarisation points towards, which can move a barrier by several tenths of an eV. It has doubts on spin, carriers that may spill into the film in r²SCAN+rVV10 and a barrier that electrons in the film probably pin.", "r²SCAN+rVV10": 0.83}, {"member": "W(110)", "note": "Its cell has 80 Å², with an electrode strained by up to 3%. The film is reconstructed at the face that the polarisation points towards, which can move a barrier by several tenths of an eV. It has doubts on the k-mesh.", "r²SCAN+rVV10": 1.07}]}, {"quantity": "the top electrode's electron barrier with the polarisation pointing away from it, less that with it pointing towards it, in eV", "methods_and_checks": ["Each is a shorted, periodic stack at 0 K, relaxed in r²SCAN+rVV10 in VASP from one domain, with interfaces that the learned potential PET-MAD proposed. The other methods are single points on that structure. The electrodes are strained onto the film, by amounts and in cells that can differ between members. An alloy is one ordered arrangement. A stack with an electrode of pure Fe, Co or Ni has collinear spin, and any other has no spin, even if it's magnetic. A barrier is the distance from the Fermi level to the film's band edge, extrapolated to its outermost cations along the straight line of the electrostatic potential at its middle's atoms, whose slope is the field. In a polar (001) fluorite that line is fitted with a tail from each face, which falls to 31% a plane, so its field is the one that the middle would have without the faces' distortions. A cubic electrode on a perovskite starts from one registry in both polarities, and otherwise each polarity has its own lowest interfaces. A change in their bonding can outweigh the imperfect screening, and reverse the sign. The barriers' changes on switching also miss our mark. Eight are a mean of 0.7 eV (130%) from measured ones, which is worse than guessing no change. SrRuO₃'s screening length on BaTiO₃ is 2.1 and 3.4 times two measured ones. An electrode twice as thick moved two stacks' changes by 0.05 eV (14 and 10%). Faces of nearly the same energy can have very different barriers, and the search can miss a lower one. Between HfO₂, Hf₀.₅Zr₀.₅O₂ and ZrO₂ on one electrode, beyond the usual shift between those films, 30% of the barriers differed by over 0.25 eV (14% of their mean), and the worst by 2.5 eV, which can reverse the change on switching. So such a difference may come from the face that was found, and not from the film or electrode."], "members": [{"member": "Mo(110)", "note": "Its cell has 80 Å², with an electrode strained by up to 3%. The film is reconstructed at the face that the polarisation points towards, which can move a barrier by several tenths of an eV."}, {"member": "Ti-ended TiN(111)", "note": "Its cell has 80 Å², with an electrode strained by up to 2%. The film is reconstructed at the face that the polarisation points towards, which can move a barrier by several tenths of an eV. It has doubts on spin, carriers that may spill into the film in r²SCAN+rVV10 and a barrier that electrons in the film probably pin.", "r²SCAN+rVV10": 0.41, "PBEsol": 0.38, "LDA": 0.38, "RPBE": 0.38, "TASK": 0.47}, {"member": "W(110)", "note": "Its cell has 80 Å², with an electrode strained by up to 3%. The film is reconstructed at the face that the polarisation points towards, which can move a barrier by several tenths of an eV. It has doubts on the k-mesh.", "r²SCAN+rVV10": 0.02, "PBEsol": 0.0, "LDA": 0.01, "RPBE": -0.01, "TASK": 0.06}]}, {"quantity": "the top electrode's effective screening length, in Å", "methods_and_checks": ["Each is a shorted, periodic stack at 0 K, relaxed in r²SCAN+rVV10 in VASP from one domain, with interfaces that the learned potential PET-MAD proposed. The other methods are single points on that structure. The electrodes are strained onto the film, by amounts and in cells that can differ between members. An alloy is one ordered arrangement. A stack with an electrode of pure Fe, Co or Ni has collinear spin, and any other has no spin, even if it's magnetic. A barrier is the distance from the Fermi level to the film's band edge, extrapolated to its outermost cations along the straight line of the electrostatic potential at its middle's atoms, whose slope is the field. In a polar (001) fluorite that line is fitted with a tail from each face, which falls to 31% a plane, so its field is the one that the middle would have without the faces' distortions. The effective screening length is ε₀ times the barrier's change on switching, over the displacement field's. A cubic electrode on a perovskite starts from one registry in both polarities, and otherwise each polarity has its own lowest interfaces. A change in their bonding can outweigh the imperfect screening, and reverse the sign. The barriers' changes on switching also miss our mark. Eight are a mean of 0.7 eV (130%) from measured ones, which is worse than guessing no change. SrRuO₃'s screening length on BaTiO₃ is 2.1 and 3.4 times two measured ones. An electrode twice as thick moved two stacks' changes by 0.05 eV (14 and 10%). Faces of nearly the same energy can have very different barriers, and the search can miss a lower one. Between HfO₂, Hf₀.₅Zr₀.₅O₂ and ZrO₂ on one electrode, beyond the usual shift between those films, 30% of the barriers differed by over 0.25 eV (14% of their mean), and the worst by 2.5 eV, which can reverse the change on switching. So such a difference may come from the face that was found, and not from the film or electrode."], "members": [{"member": "Mo(110)", "note": "Its cell has 80 Å², with an electrode strained by up to 3%. The film is reconstructed at the face that the polarisation points towards, which can move a barrier by several tenths of an eV."}, {"member": "Ti-ended TiN(111)", "note": "Its cell has 80 Å², with an electrode strained by up to 2%. The film is reconstructed at the face that the polarisation points towards, which can move a barrier by several tenths of an eV. It has doubts on spin, carriers that may spill into the film in r²SCAN+rVV10 and a barrier that electrons in the film probably pin.", "r²SCAN+rVV10": 0.04}, {"member": "W(110)", "note": "Its cell has 80 Å², with an electrode strained by up to 3%. The film is reconstructed at the face that the polarisation points towards, which can move a barrier by several tenths of an eV. It has doubts on the k-mesh.", "r²SCAN+rVV10": 0.002}]}, {"quantity": "the built-in voltage, as the top's electron barrier less the bottom's at no displacement field, in V", "methods_and_checks": ["Each is a shorted, periodic stack at 0 K, relaxed in r²SCAN+rVV10 in VASP from one domain, with interfaces that the learned potential PET-MAD proposed. The other methods are single points on that structure. The electrodes are strained onto the film, by amounts and in cells that can differ between members. An alloy is one ordered arrangement. A stack with an electrode of pure Fe, Co or Ni has collinear spin, and any other has no spin, even if it's magnetic. A barrier is the distance from the Fermi level to the film's band edge, extrapolated to its outermost cations along the straight line of the electrostatic potential at its middle's atoms, whose slope is the field. In a polar (001) fluorite that line is fitted with a tail from each face, which falls to 31% a plane, so its field is the one that the middle would have without the faces' distortions. The four built-in voltages that we checked against measurements were a mean of 1.3 V (about 190%) off, and two had the wrong sign. Faces of nearly the same energy can have very different barriers, and the search can miss a lower one. Between HfO₂, Hf₀.₅Zr₀.₅O₂ and ZrO₂ on one electrode, beyond the usual shift between those films, 30% of the barriers differed by over 0.25 eV (14% of their mean), and the worst by 2.5 eV, which can reverse the change on switching. So such a difference may come from the face that was found, and not from the film or electrode."], "members": [{"member": "Mo(110)", "note": "Its cell has 80 Å², with an electrode strained by up to 3%. The film is reconstructed at the face that the polarisation points towards, which can move a barrier by several tenths of an eV."}, {"member": "Ti-ended TiN(111)", "note": "Its cell has 80 Å², with an electrode strained by up to 2%. The film is reconstructed at the face that the polarisation points towards, which can move a barrier by several tenths of an eV. It has doubts on spin, carriers that may spill into the film in r²SCAN+rVV10 and a barrier that electrons in the film probably pin.", "r²SCAN+rVV10": 0.16, "PBEsol": 0.11, "LDA": 0.11, "RPBE": 0.14, "TASK": 0.28}, {"member": "W(110)", "note": "Its cell has 80 Å², with an electrode strained by up to 3%. The film is reconstructed at the face that the polarisation points towards, which can move a barrier by several tenths of an eV. It has doubts on the k-mesh.", "r²SCAN+rVV10": -0.23, "LDA": -0.2, "TASK": -0.23}]}, {"quantity": "the energy polarised upwards less downwards, in J/m²", "methods_and_checks": ["Each is a shorted, periodic stack at 0 K, relaxed in r²SCAN+rVV10 in VASP from one domain, with interfaces that the learned potential PET-MAD proposed. The other methods are single points on that structure. The electrodes are strained onto the film, by amounts and in cells that can differ between members. An alloy is one ordered arrangement. A stack with an electrode of pure Fe, Co or Ni has collinear spin, and any other has no spin, even if it's magnetic. These energies have no measured values to be checked against. Faces of nearly the same energy can have very different barriers, and the search can miss a lower one. Between HfO₂, Hf₀.₅Zr₀.₅O₂ and ZrO₂ on one electrode, beyond the usual shift between those films, 30% of the barriers differed by over 0.25 eV (14% of their mean), and the worst by 2.5 eV, which can reverse the change on switching. So such a difference may come from the face that was found, and not from the film or electrode."], "members": [{"member": "Mo(110)", "note": "Its cell has 80 Å², with an electrode strained by up to 3%. The film is reconstructed at the face that the polarisation points towards, which can move a barrier by several tenths of an eV.", "r²SCAN+rVV10": 0.04, "PBEsol": 0.06, "LDA": 0.03, "RPBE": 0.09}, {"member": "Ti-ended TiN(111)", "note": "Its cell has 80 Å², with an electrode strained by up to 2%. The film is reconstructed at the face that the polarisation points towards, which can move a barrier by several tenths of an eV. It has doubts on spin, carriers that may spill into the film in r²SCAN+rVV10 and a barrier that electrons in the film probably pin."}, {"member": "W(110)", "note": "Its cell has 80 Å², with an electrode strained by up to 3%. The film is reconstructed at the face that the polarisation points towards, which can move a barrier by several tenths of an eV. It has doubts on the k-mesh.", "r²SCAN+rVV10": 0.01, "PBEsol": 0.03, "LDA": 0.01, "RPBE": 0.07}]}, {"quantity": "the energy of the change, with the film polarised upwards, in eV for each atom or OH added, removed or replaced, against the gases' molecules", "methods_and_checks": ["Each is a shorted, periodic stack at 0 K, relaxed in r²SCAN+rVV10 in VASP from one domain, with interfaces that the learned potential PET-MAD proposed. The other methods are single points on that structure. The electrodes are strained onto the film, by amounts and in cells that can differ between members. An alloy is one ordered arrangement. A stack with an electrode of pure Fe, Co or Ni has collinear spin, and any other has no spin, even if it's magnetic. These energies have no measured values to be checked against. Faces of nearly the same energy can have very different barriers, and the search can miss a lower one. Between HfO₂, Hf₀.₅Zr₀.₅O₂ and ZrO₂ on one electrode, beyond the usual shift between those films, 30% of the barriers differed by over 0.25 eV (14% of their mean), and the worst by 2.5 eV, which can reverse the change on switching. So such a difference may come from the face that was found, and not from the film or electrode."], "members": [{"member": "Mo(110)", "note": "Its cell has 80 Å², with an electrode strained by up to 3%. The film is reconstructed at the face that the polarisation points towards, which can move a barrier by several tenths of an eV.", "r²SCAN+rVV10": -1.98, "PBEsol": -1.9, "LDA": -2.3, "RPBE": -1.22}, {"member": "Ti-ended TiN(111)", "note": "Its cell has 80 Å², with an electrode strained by up to 2%. The film is reconstructed at the face that the polarisation points towards, which can move a barrier by several tenths of an eV. It has doubts on spin, carriers that may spill into the film in r²SCAN+rVV10 and a barrier that electrons in the film probably pin.", "r²SCAN+rVV10": -4.14, "PBEsol": -3.84, "LDA": -4.22, "RPBE": -3.24}, {"member": "W(110)", "note": "Its cell has 80 Å², with an electrode strained by up to 3%. The film is reconstructed at the face that the polarisation points towards, which can move a barrier by several tenths of an eV. It has doubts on the k-mesh.", "r²SCAN+rVV10": -2.27, "PBEsol": -2.15, "LDA": -2.53, "RPBE": -1.47}], "agreement": {"margin": 0.05, "all methods": {"on_each_member's_sign": {"agree": 3, "disagree": 0}, "on_each_pair's_order": {"agree": 3, "disagree": 0}}, "PBEsol against r²SCAN+rVV10": {"on_each_member's_sign": {"agree": 3, "disagree": 0}, "on_each_pair's_order": {"agree": 3, "disagree": 0}, "mean_difference": 0.167, "mean_absolute_difference_as_percent_of_the_mean_size": 6.0, "mean_absolute_difference_in_changes_between_members_as_percent_of_their_mean_size": 10.2}, "LDA against r²SCAN+rVV10": {"on_each_member's_sign": {"agree": 3, "disagree": 0}, "on_each_pair's_order": {"agree": 3, "disagree": 0}, "mean_absolute_difference_as_percent_of_the_mean_size": 7.9, "mean_absolute_difference_in_changes_between_members_as_percent_of_their_mean_size": 11.1}, "RPBE against r²SCAN+rVV10": {"on_each_member's_sign": {"agree": 3, "disagree": 0}, "on_each_pair's_order": {"agree": 3, "disagree": 0}, "mean_difference": 0.82, "mean_absolute_difference_as_percent_of_the_mean_size": 29.3, "mean_absolute_difference_in_changes_between_members_as_percent_of_their_mean_size": 6.5}}}, {"quantity": "the energy of the change, with the film polarised downwards, in eV for each atom or OH added, removed or replaced, against the gases' molecules", "methods_and_checks": ["Each is a shorted, periodic stack at 0 K, relaxed in r²SCAN+rVV10 in VASP from one domain, with interfaces that the learned potential PET-MAD proposed. The other methods are single points on that structure. The electrodes are strained onto the film, by amounts and in cells that can differ between members. An alloy is one ordered arrangement. A stack with an electrode of pure Fe, Co or Ni has collinear spin, and any other has no spin, even if it's magnetic. These energies have no measured values to be checked against. Faces of nearly the same energy can have very different barriers, and the search can miss a lower one. Between HfO₂, Hf₀.₅Zr₀.₅O₂ and ZrO₂ on one electrode, beyond the usual shift between those films, 30% of the barriers differed by over 0.25 eV (14% of their mean), and the worst by 2.5 eV, which can reverse the change on switching. So such a difference may come from the face that was found, and not from the film or electrode."], "members": [{"member": "Mo(110)", "note": "Its cell has 80 Å², with an electrode strained by up to 3%. The film is reconstructed at the face that the polarisation points towards, which can move a barrier by several tenths of an eV.", "r²SCAN+rVV10": -2.05, "PBEsol": -1.99, "LDA": -2.35, "RPBE": -1.38}, {"member": "Ti-ended TiN(111)", "note": "Its cell has 80 Å², with an electrode strained by up to 2%. The film is reconstructed at the face that the polarisation points towards, which can move a barrier by several tenths of an eV. It has doubts on spin, carriers that may spill into the film in r²SCAN+rVV10 and a barrier that electrons in the film probably pin.", "r²SCAN+rVV10": -3.79, "PBEsol": -3.44, "LDA": -3.81, "RPBE": -2.87}, {"member": "W(110)", "note": "Its cell has 80 Å², with an electrode strained by up to 3%. The film is reconstructed at the face that the polarisation points towards, which can move a barrier by several tenths of an eV. It has doubts on the k-mesh.", "r²SCAN+rVV10": -2.29, "PBEsol": -2.19, "LDA": -2.54, "RPBE": -1.58}], "agreement": {"margin": 0.05, "all methods": {"on_each_member's_sign": {"agree": 3, "disagree": 0}, "on_each_pair's_order": {"agree": 3, "disagree": 0}}, "PBEsol against r²SCAN+rVV10": {"on_each_member's_sign": {"agree": 3, "disagree": 0}, "on_each_pair's_order": {"agree": 3, "disagree": 0}, "mean_difference": 0.17, "mean_absolute_difference_as_percent_of_the_mean_size": 6.3, "mean_absolute_difference_in_changes_between_members_as_percent_of_their_mean_size": 16.7}, "LDA against r²SCAN+rVV10": {"on_each_member's_sign": {"agree": 3, "disagree": 0}, "on_each_pair's_order": {"agree": 3, "disagree": 0}, "mean_difference": -0.19, "mean_absolute_difference_as_percent_of_the_mean_size": 7.0, "mean_absolute_difference_in_changes_between_members_as_percent_of_their_mean_size": 16.1}, "RPBE against r²SCAN+rVV10": {"on_each_member's_sign": {"agree": 3, "disagree": 0}, "on_each_pair's_order": {"agree": 3, "disagree": 0}, "mean_difference": 0.767, "mean_absolute_difference_as_percent_of_the_mean_size": 28.3, "mean_absolute_difference_in_changes_between_members_as_percent_of_their_mean_size": 14.4}}}]}